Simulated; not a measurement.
{"material": "amorphous Si₆₄La₂₈Al₈ oxynitride with 31% N", "family": "silicate glasses and oxynitrides", "design": {"base": "Si", "second": "Al", "second_percent": 8, "third": "La", "third_percent": 28, "fourth": null, "fourth_percent": 0, "nitrogen": 31}, "nominal_atomic_percent": {"Al": 3.11, "La": 10.87, "N": 18.96, "O": 42.21, "Si": 24.85}, "method": "One cell of this glass, which learned potentials quenched from the melt and DFT then relaxed. One cell's values scatter about the glass's. Springs kept the hot anions from pairing. So fast a quench leaves more disorder than a real glass has, and the composition may really crystallise or unmix. VASP then calculated the cells in r²SCAN+rVV10 at one k-point, without spin. A cell counts as relaxed if no force is over 0.15 eV/Å. A learned potential proposes how the ions follow a strain or a field, and directions in which it slides are pinned. That can leave one cell's modulus a fifth too high. The moduli are Voigt's averages, an upper bound. Neighbours are counted within 1.32 times the cation's usual distance to its three nearest anions, and their means are over the cations. The mean bond length averages each kind of bond's median. The formation energy is from the elements' crystals and molecules, whose runs had their own cutoff and k-meshes, with no correction. The electrons' responses are plain r²SCAN's. The spectrum is of independent electrons on a finer mesh, with the empty bands raised by HSE06's shift. Tauc's line is fitted where α is 30,000 to 200,000 per cm, and no gap is given where it ends well below the cells' lowest transitions. The index is at 633 nm, from ε∞ in a finite field, with that spectrum's dispersion.", "check_against_measurements": {"summary": "Against measurements on dense films and bulk glasses of oxides and oxynitrides, this method's mean error, and its root-mean-square error in a change, were: density 1% low and 5% (45 cases); Young's modulus 18% low and 21% (29 cases); index 1% high and 3% (34 cases); dielectric constant κ 3% low and 37% (76 cases); Tauc gap 13% low and 23% (31 cases, and 1 with no value). Over amorphous materials of all sorts, they were 1% high and 2% for 50 bond lengths, and 1% high and 13% for 53 coordination numbers. No formation energy or thermal conductivity was compared.", "properties": {"density": {"bar": "met", "least_change_taken_as_resolved": "12%"}, "Young's modulus": {"bar": "missed, with an error in a change of 21% (23% among films), against a bar of 11% and 64% for predicting no change", "least_change_taken_as_resolved": "26%"}, "refractive index": {"bar": "missed, with an error in a change of 4.1% among films, against a bar of 3.5% and 19% for predicting no change", "least_change_taken_as_resolved": "7%"}, "dielectric constant κ": {"bar": "missed, with an error in a change of 37% (45% among films), against a bar of 15% and 90% for predicting no change", "least_change_taken_as_resolved": "45%"}, "Tauc gap": {"bar": "missed, with an error in a change of 23%, against a bar of 9% and 39% for predicting no change", "least_change_taken_as_resolved": "26%"}, "mean bond length": {"bar": "missed, with an error in a change of 2.7% among films, against a bar of 2% and 22% for predicting no change", "least_change_taken_as_resolved": "4%"}, "mean coordination number": {"bar": "missed, with an error in a change of 13% (15% among films), against a bar of 10% and 69% for predicting no change", "least_change_taken_as_resolved": "17%"}}}, "atoms_in_the_cell": {"Al": 3, "La": 11, "N": 20, "O": 43, "Si": 26}, "density_g_per_cm3": 3.839, "youngs_modulus_gpa": 90.111, "mean_coordination": 4.65, "mean_bond_length_angstrom": 2.0, "formation_energy_ev_per_atom": -2.589, "bulk_modulus_gpa": 74.183, "shear_modulus_gpa": 34.724, "failures": [], "structure_from_the_learned_potential": {"cubic_cell_side_angstrom": 11.286, "positions_angstrom": {"Al": [[5.989, 3.991, 7.346], [1.646, 4.412, 1.779], [6.867, 10.984, 10.106]], "La": [[9.424, 10.772, 6.938], [1.446, 5.198, 9.875], [1.022, 6.354, 6.272], [4.805, 0.121, 6.599], [5.377, 4.606, 0.202], [1.578, 8.125, 1.141], [7.346, 1.994, 3.253], [4.46, 6.777, 8.468], [10.961, 0.013, 3.456], [1.412, 1.959, 7.426], [3.418, 10.543, 9.95]], "N": [[10.424, 10.243, 0.871], [5.371, 3.677, 3.476], [0.749, 3.002, 1.0], [8.761, 8.025, 0.038], [6.373, 10.872, 3.108], [10.436, 10.427, 9.252], [3.274, 8.228, 3.066], [10.73, 1.38, 10.948], [7.147, 9.384, 9.182], [6.884, 5.496, 4.956], [4.389, 1.305, 2.263], [1.797, 8.84, 5.405], [10.63, 8.122, 2.476], [3.678, 10.725, 4.429], [10.272, 2.686, 6.976], [7.278, 7.729, 6.677], [6.131, 8.017, 3.848], [5.949, 7.243, 10.489], [8.934, 5.266, 6.856], [8.48, 7.004, 9.077]], "O": [[2.121, 0.688, 11.009], [9.255, 3.458, 0.718], [7.201, 3.228, 6.339], [2.264, 6.496, 7.943], [11.259, 5.028, 8.023], [4.906, 6.688, 1.69], [2.479, 10.704, 7.53], [3.339, 3.85, 1.741], [6.18, 8.87, 1.297], [4.718, 4.362, 6.208], [9.335, 1.043, 4.962], [8.367, 9.111, 2.606], [3.696, 1.66, 8.255], [10.106, 5.564, 10.813], [8.735, 7.259, 4.467], [1.373, 2.792, 9.568], [1.605, 9.224, 10.066], [0.435, 8.905, 7.586], [5.634, 3.363, 8.903], [1.644, 3.965, 6.0], [9.082, 3.644, 4.622], [3.725, 5.356, 10.049], [4.993, 9.112, 7.573], [0.222, 2.357, 4.548], [1.184, 4.673, 3.479], [7.082, 10.452, 6.687], [9.88, 9.613, 4.753], [3.76, 8.593, 0.114], [4.314, 6.068, 4.307], [5.571, 11.143, 0.075], [2.764, 2.585, 3.995], [7.476, 4.928, 10.914], [1.557, 5.922, 0.884], [5.466, 1.275, 4.774], [8.375, 0.186, 10.708], [0.414, 11.195, 6.143], [9.2, 3.762, 9.234], [6.576, 2.248, 1.064], [5.916, 0.71, 8.955], [6.495, 5.562, 7.946], [11.105, 7.641, 9.826], [4.516, 2.105, 10.83], [9.832, 1.61, 2.343]], "Si": [[10.407, 2.371, 1.018], [9.971, 11.15, 10.752], [4.903, 0.266, 3.583], [7.872, 6.385, 7.652], [9.58, 8.88, 1.29], [8.929, 4.379, 10.726], [8.045, 4.433, 5.642], [5.276, 4.786, 4.723], [1.078, 1.904, 10.934], [7.434, 7.969, 10.123], [6.633, 9.143, 7.544], [4.633, 7.253, 3.241], [2.953, 9.263, 4.311], [9.672, 7.025, 10.261], [9.922, 4.131, 7.816], [1.486, 3.461, 4.483], [4.927, 1.99, 9.244], [7.169, 7.197, 4.978], [3.986, 2.89, 2.901], [9.551, 8.422, 3.718], [5.155, 7.891, 0.518], [5.312, 1.294, 0.798], [10.031, 2.466, 5.342], [6.683, 9.305, 2.766], [0.228, 9.163, 9.231], [1.366, 9.929, 6.626]]}}, "structure_relaxed_by_dft": {"cubic_cell_side_angstrom": 11.267, "positions_angstrom": {"Al": [[5.987, 3.98, 7.33], [1.644, 4.444, 1.767], [6.854, 10.957, 10.105]], "La": [[9.41, 10.836, 6.951], [1.438, 5.172, 9.866], [0.914, 6.372, 6.309], [4.806, 0.098, 6.58], [5.359, 4.607, 0.186], [1.564, 8.151, 1.126], [7.334, 1.995, 3.224], [4.435, 6.762, 8.411], [10.964, 11.239, 3.417], [1.422, 1.984, 7.382], [3.401, 10.544, 9.936]], "N": [[10.43, 10.207, 0.867], [5.387, 3.671, 3.461], [0.745, 3.044, 0.965], [8.761, 7.979, 0.062], [6.362, 10.878, 3.076], [10.4, 10.41, 9.24], [3.265, 8.224, 3.043], [10.718, 1.376, 10.936], [7.167, 9.368, 9.179], [6.883, 5.494, 4.939], [4.349, 1.317, 2.256], [1.797, 8.806, 5.413], [10.631, 8.137, 2.504], [3.662, 10.7, 4.409], [10.215, 2.625, 6.964], [7.274, 7.712, 6.673], [6.124, 8.019, 3.836], [5.933, 7.231, 10.45], [8.936, 5.244, 6.845], [8.48, 6.98, 9.067]], "O": [[2.115, 0.666, 11.089], [9.205, 3.426, 0.732], [7.199, 3.224, 6.31], [2.221, 6.509, 7.948], [11.225, 4.945, 8.046], [4.901, 6.687, 1.671], [2.492, 10.652, 7.539], [3.337, 3.875, 1.735], [6.203, 8.856, 1.278], [4.716, 4.376, 6.199], [9.313, 1.033, 4.919], [8.372, 9.117, 2.625], [3.709, 1.672, 8.178], [10.099, 5.511, 10.789], [8.727, 7.241, 4.464], [1.41, 2.742, 9.543], [1.588, 9.221, 10.053], [0.407, 8.888, 7.57], [5.671, 3.336, 8.89], [1.608, 4.013, 5.99], [9.092, 3.646, 4.595], [3.725, 5.314, 9.983], [5.0, 9.082, 7.577], [0.239, 2.361, 4.546], [1.148, 4.688, 3.453], [7.083, 10.441, 6.683], [9.89, 9.579, 4.803], [3.761, 8.598, 0.105], [4.321, 6.066, 4.289], [5.545, 11.116, 0.081], [2.776, 2.637, 4.011], [7.466, 4.946, 10.921], [1.554, 5.953, 0.865], [5.444, 1.272, 4.761], [8.352, 0.173, 10.748], [0.438, 11.192, 6.142], [9.139, 3.705, 9.225], [6.518, 2.268, 1.034], [5.888, 0.675, 8.941], [6.49, 5.547, 7.939], [11.092, 7.607, 9.807], [4.46, 2.077, 10.779], [9.849, 1.608, 2.347]], "Si": [[10.399, 2.38, 1.016], [9.957, 11.133, 10.743], [4.88, 0.271, 3.563], [7.871, 6.363, 7.641], [9.575, 8.854, 1.304], [8.896, 4.345, 10.714], [8.046, 4.434, 5.616], [5.28, 4.782, 4.703], [1.087, 1.897, 10.933], [7.433, 7.947, 10.116], [6.646, 9.124, 7.548], [4.625, 7.252, 3.222], [2.949, 9.23, 4.313], [9.664, 6.982, 10.257], [9.878, 4.069, 7.81], [1.476, 3.495, 4.472], [4.92, 1.98, 9.206], [7.157, 7.194, 4.977], [3.985, 2.909, 2.896], [9.547, 8.414, 3.746], [5.158, 7.887, 0.502], [5.259, 1.292, 0.787], [10.018, 2.446, 5.313], [6.678, 9.307, 2.755], [0.209, 9.139, 9.217], [1.364, 9.906, 6.624]]}}, "run_times": ["melt and quench on the learned potential PET-MAD-S 1.6 (with VASP's single points, to correct its pressure), 6 runs (98 to 103 atoms): 7,264 to 8,585 s each on 4 vCPUs (AMD EPYC).", "r²SCAN+rVV10 relaxation in VASP, 6 runs (98 to 103 atoms): 549 to 1,839 s each on 16 vCPUs (AMD EPYC).", "r²SCAN response to a field in VASP, 4 runs (98 to 103 atoms): 2,253 to 3,678 s each on 16 vCPUs (AMD EPYC).", "r²SCAN response to a field in VASP (again, by damped steps, as the Born charges had missed their sum rule), 2 runs (103 atoms): 2,544 to 3,532 s each on 16 vCPUs (AMD EPYC, Intel Xeon).", "r²SCAN+rVV10 force constants in VASP, 4 runs (98 to 103 atoms): 754 to 1,292 s each on 16 vCPUs (AMD EPYC).", "r²SCAN+rVV10 elastic constants in VASP, 6 runs (98 to 103 atoms): 1,453 to 2,082 s each on 16 vCPUs (AMD EPYC).", "HSE06 levels in VASP, 4 runs (98 to 103 atoms): 138 to 309 s each on 16 vCPUs (AMD EPYC).", "r²SCAN optical spectrum in VASP, 4 runs (98 to 103 atoms): 1,005 to 1,449 s each on 16 vCPUs (AMD EPYC, Intel Xeon)."]}